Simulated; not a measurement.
{"formula": "NaCaMn2(HPO4)2(PO4)", "space_group": "C2/c", "property": "lattice thermal conductivity", "of": {"temperature_K": 600}, "method": {"name": "the phonons' Boltzmann equation with three-phonon, four-phonon and isotope scattering but none by spins, and wave-like tunnelling between branches, on forces from r²SCAN+U", "program": "The DFT code, phono3py 4.13 and FourPhonon 1.3, with our own scripts for the force constants", "known_error": "In our test of r²SCAN near 300 K on 7 crystals with such strongly damped phonons, it was typically a factor of 1.4 from the measured value, and mostly too low. None of those was a metal or a magnet, or held hydrogen."}, "notes": ["The conductivity is a mean over directions, for the perfect lattice as it is at 0 K, whether or not that survives to this temperature.", "The force constants were fitted to the forces in 36 randomly displaced supercells, with Born charges found by perturbation theory with PBEsol+U, on the crystal as relaxed in that, with a U of 3.9 eV on Mn.", "The forces are those of the antiferromagnetic state that was calculated, at 0 K. Heat that the spins carry is left out, and so is their scattering of phonons. That scattering would lower the lattice's part, above all where the spins are disordered. In our test at 300 K, MnF₂, MnO and MnTe, and NiO and Fe₂O₃ with a U, came out at 0.7 to 1.4 times their measured conductivities, but Cr₂O₃ at 3.4 times.", "The strongest bonds set the cubic forces' share, which says little of a loosely held atom.", "The carriers' medians are weighted by the heat that each mode carries, and that of the free path needn't be the product of the other two. These medians follow whichever modes still carry the heat, so more scattering can raise them.", "Branches are counted from the lowest at each wavevector.", "The phonons' mesh has 126 wavevectors, and a listed mode's share of the heat is that of all its equivalent wavevectors together. The modes nearest Γ also stand for the longer waves that the mesh misses, so their shares, and those of the lowest frequencies, depend on the mesh. The four-phonon rates are sampled at random, so the lifetime and share of a mode that is scattered mostly that way can be far off.", "Tunnelling between branches is in the conductivity, and is left out of the shares of the heat and of the medians.", "Hydrogen's zero-point motion is large, and its effect on the force constants is left out. In our test, r²SCAN gave LiH 1.5 times its measured conductivity, and NaH 3 times a pressed pellet's.", "An element's sites are numbered in the order in which the structure lists them.", "The heat capacity and the diffusivity too are the vibrations' alone.", "Wavevectors q are in the reciprocal axes of the conventional cell.", "The remaining notes are on the crystal's structure and ground state.", "In our tests on oxides of divalent Mn or Ni, the gap in r²SCAN with a U was mostly too narrow, by up to 1.8 eV.", "r²SCAN+U can choose the wrong magnetic order, or give one to a crystal that really has none."], "caution": "Some of these results are doubtful; see the notes after them.", "values": {"conductivity_W_per_m_K": 1.6, "conductivity_by_axis_W_per_m_K": {"a": 1.6, "b": 1.6, "c": 1.6}, "isotopically_pure_conductivity_W_per_m_K": 1.6, "conductivity_in_100_nm_grains_W_per_m_K": 1.5, "conductivity_by_axis_within_one_100_nm_grain_W_per_m_K": {"a": 1.5, "b": 1.6, "c": 1.5}, "frequency_below_which_heat_is_carried_in_100_nm_grains_cm-1": {"50%": 63, "90%": 249}, "percent_of_heat_by_the_lowest_three_branches_in_100_nm_grains": 68, "lattice_thermal_diffusivity_mm2_per_s": 0.52, "isochoric_heat_capacity_MJ_per_m3_K": 3.07, "heat_carriers": {"median_free_path_nm": 8.1, "median_speed_km_per_s": 3.2, "median_lifetime_ps": 2.2, "percent_of_heat_capacity_that_carries_half_the_heat": 0.42}, "frequency_below_which_heat_is_carried_cm-1": {"50%": 61, "90%": 234}, "percent_of_heat_by_frequency_cm-1": {"0 to 50": 39, "50 to 100": 37, "100 to 150": 7, "150 to 200": 6, "200 to 250": 4, "250 to 300": 2, "300 to 350": 1, "350 to 400": 0, "400 to 450": 0, "450 to 500": 1, "over 500": 5}, "percent_of_heat_by_branch": {"1": 29, "2": 25, "3": 18, "4": 1, "5": 1, "6": 1, "7 to 126": 25}, "modes_that_carry_the_most_heat": [{"branch": 1, "at": "q = (0, 0, 1/7)", "equivalent_wavevectors": 2, "frequency_cm-1": 25, "speed_km_per_s": 3.2, "lifetime_ps": 15, "percent_of_heat": 4.4}, {"branch": 1, "at": "q = (1/3, 0, −1/7)", "equivalent_wavevectors": 2, "frequency_cm-1": 32, "speed_km_per_s": 3.4, "lifetime_ps": 11, "percent_of_heat": 4.1}, {"branch": 3, "at": "q = (0, 0, 1/7)", "equivalent_wavevectors": 2, "frequency_cm-1": 49, "speed_km_per_s": 6.0, "lifetime_ps": 4.0, "percent_of_heat": 4.0}, {"branch": 3, "at": "q = (0, 1/3, 0)", "equivalent_wavevectors": 2, "frequency_cm-1": 61, "speed_km_per_s": 6.5, "lifetime_ps": 2.5, "percent_of_heat": 3.6}, {"branch": 2, "at": "q = (0, 1/3, 0)", "equivalent_wavevectors": 2, "frequency_cm-1": 33, "speed_km_per_s": 3.3, "lifetime_ps": 7.9, "percent_of_heat": 3.1}, {"branch": 1, "at": "q = (0, 1/3, 1/7)", "equivalent_wavevectors": 4, "frequency_cm-1": 41, "speed_km_per_s": 3.3, "lifetime_ps": 4.6, "percent_of_heat": 2.8}, {"branch": 3, "at": "q = (1/3, 0, 0)", "equivalent_wavevectors": 2, "frequency_cm-1": 65, "speed_km_per_s": 6.0, "lifetime_ps": 2.2, "percent_of_heat": 2.6}, {"branch": 2, "at": "q = (1/3, 0, 0)", "equivalent_wavevectors": 2, "frequency_cm-1": 37, "speed_km_per_s": 3.5, "lifetime_ps": 6.1, "percent_of_heat": 2.6}], "heat_capacity_weighted_anharmonic_linewidth_percent_of_frequency": 7.4, "that_linewidth_without_four_phonon_scattering_percent": 4.1, "cubic_forces_at_classical_thermal_displacements_percent_of_harmonic": 20, "four_phonon_percent_of_heat_carrying_phonons_scattering": 24, "tunnelling_percent_of_conductivity": 52}, "structure": {"cell": {"a": 12.523, "b": 12.452, "c": 6.719, "beta": 115.32}, "sites": [["Na", "4e", 0, 0.052, 0.25], ["Ca", "4e", 0, 0.7131, 0.25], ["Mn", "8f", 0.2184, 0.1631, 0.6408], ["H", "8f", 0.1265, 0.5006, 0.8008], ["P", "4e", 0, 0.3099, 0.25], ["P", "8f", 0.2133, 0.1038, 0.1149], ["O", "8f", 0.0451, 0.2373, 0.4565], ["O", "8f", 0.0984, 0.3821, 0.2411], ["O", "8f", 0.1487, 0.0021, 0.5939], ["O", "8f", 0.1527, 0.4223, 0.8402], ["O", "8f", 0.1601, 0.1691, 0.902], ["O", "8f", 0.2171, 0.1704, 0.3082]], "relaxed_in": "r²SCAN+U (U = 1.7 eV on Mn)", "starting_structure": "a measured one from the Crystallography Open Database"}, "ground_state": {"method": "r²SCAN+U", "program": "dft", "energy_above_hull_meV_per_atom": 0, "magnetic_order": "antiferromagnetic"}, "notes_on_the_results": {"notes": ["The conductivity would be 21% higher without four-phonon scattering, and unchanged in the relaxation-time approximation.", "Our own correction for the longest sound waves, which phono3py's mesh samples poorly, gives 10% of the conductivity.", "The grains' walls are taken to scatter every phonon. The conductivity in grains includes 0.83 W/(m K) of tunnelling, which was calculated again with the walls' scattering added to the modes' widths. The values by axis within one grain include tunnelling.", "Tunnelling isn't calculated again for the mean values without four-phonon scattering and with one isotope of each element, but is held at 0.83 W/(m K).", "By the fitted force constants, the lowest optical mode at Γ is 94 cm⁻¹, moving the atoms mostly along c, with 41% of its kinetic energy on O (25% on O1), 39% on Ca and 13% on Mn; and the lowest mode of the waves that double the cell, at q = (1/2, 1/2, 0), is 52 cm⁻¹, moving the atoms mostly along c, with 39% of its kinetic energy on O, 22% on Mn, 18% on P (13% on P2) and 15% on Ca. A mode can be low because its atoms are heavy, so these shares needn't show which atom is held most loosely.", "At 600 K its phonons are strongly damped. Heat then also shifts their frequencies, which is left out, and can change the value by a third or more.", "A separate calculation of its harmonic spectrum, by frozen waves, found no imaginary mode at its own wavevectors."]}, "run_times": {"this_property": ["Drawing of randomly displaced supercells: 11 s on 4 vCPUs (AMD EPYC).", "r²SCAN+U single point, 40 runs (spin-polarised): from 29 s (252 atoms, 1 k-point) to 3.1 min (420 atoms, 2 k-points) on 16 vCPUs, summing to 60 min.", "PBEsol+U single point, 2 runs (84 atoms, spin-polarised): 19 s (12 k-points) and 37 s (54 k-points) on 16 vCPUs (AMD EPYC).", "PBEsol+U relaxation (84 atoms, 12 k-points, spin-polarised, 8 steps): 40 s on 16 vCPUs (AMD EPYC).", "PBEsol+U single point with band energies, 3 runs (84 atoms, 54 k-points, spin-polarised): from 34 s (bands at 11 k-points) to 2.3 min (bands at 55 k-points) on 16 vCPUs (AMD EPYC), summing to 3.7 min.", "PBEsol+U DFPT permittivity and Born charges with their ground state (84 atoms, 12 k-points, further k-points of its own for the field's response, spin-polarised): 2.2 min on 16 vCPUs (AMD EPYC).", "phono3py and FourPhonon, phonon Boltzmann transport with three-phonon scattering and randomly sampled four-phonon processes, after a fit of force constants to given forces (42 atoms, 126 three-phonon q-points): 18 min on 16 vCPUs (AMD EPYC).", "Together these used 23 vCPU-hours."]}}